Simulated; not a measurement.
{"formula": "Ti3MnFe2", "space_group": "P4/mmm", "property": "surface energy and work function", "of": {"face": "(1 0 3)", "termination": "Ti3MnFe2, with Ti3MnFe2 at 2.09 Å beneath it as cut"}, "method": {"name": "r²SCAN on a slab", "program": "dft"}, "notes": ["The slab is bare and stoichiometric. A learned potential (PET-OMat) chose its cut and starting positions, from which r²SCAN relaxed it.", "The remaining notes are on the crystal's structure and ground state.", "r²SCAN puts the magnetic metals Cr, Fe and Co too low in energy beside many of their compounds, so one that has been made can seem unstable, most of all where that element is among its competing phases.", "r²SCAN can give a metal moments that are too large, or that the real one lacks, and can choose the wrong order."], "caution": "Some of these results are doubtful; see the notes after them.", "values": {"surface_energy_J_per_m2": null, "work_function_eV": null}, "structure": {"cell": {"a": 2.95, "c": 8.902}, "sites": [["Ti", "1a", 0, 0, 0], ["Ti", "2g", 0, 0, 0.3309], ["Mn", "1d", 0.5, 0.5, 0.5], ["Fe", "2h", 0.5, 0.5, 0.1638]], "relaxed_in": "r²SCAN", "starting_structure": "a calculated one from the Alexandria database", "slab": {"atoms": 30, "thickness_A": 10.5, "surface_cell": {"a": 2.95, "b": 12.55, "gamma": 90.0}}}, "ground_state": {"method": "r²SCAN", "program": "dft", "energy_above_hull_meV_per_atom": 10, "magnetic_order": "ferromagnetic"}, "notes_on_the_results": {"notes": ["The slab, or the cell that it's set against, may not have kept the crystal's state of spins and orbitals. So its figures are unreliable, and none is given as a value.", "The cut breaks 21.6 Ti–Fe (2.55 to 2.56 Å), 16.2 Ti–Ti (2.95 to 3.01 Å), 10.8 Ti–Mn (2.57 Å), 8.1 Fe–Fe (2.92 to 2.95 Å), 5.4 Mn–Fe (2.99 Å) and 2.7 Mn–Mn (2.95 Å) bonds per nm², for the two new faces together."], "on_the_method": {"known_error": "None applies, since it gives no value."}}, "run_times": {"this_property": ["The learned potential PET-OMat, first guess at the structure, which DFT may not use (6 atoms): 10 s on 4 vCPUs (AMD EPYC).", "The learned potential PET-OMat, screening and relaxations of candidate slabs, 4 runs (at most 96 atoms): from 20 s (1 face) to 2.3 min (14 faces) on 16 vCPUs, summing to 3.7 min.", "r²SCAN relaxation in a fixed cell, 4 runs (spin-polarised, cell with vacuum): from 49 s (12 atoms, 169 k-points, 5 steps) to 2.6 min (48 atoms, 39 k-points, 8 steps) on 16 vCPUs, summing to 6.4 min.", "r²SCAN single point, 8 runs (spin-polarised): from 16 s (6 atoms, 2,888 k-points) to 2.9 min (48 atoms, 76 k-points, cell with vacuum) on 16 vCPUs, summing to 12 min.", "Together these used 5.9 vCPU-hours.", "These runs were for 4 cuts of its faces together."]}}